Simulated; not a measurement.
{"formula": "ErCoGa5", "space_group": "P4/mmm", "property": "surface energy and work function", "of": {"face": "(1 0 1)", "terminations": ["Er, with Ga at 0.67 Å beneath it as cut", "Ga, with Ga at 0.43 Å and CoGa at 1.10 Å beneath it as cut"]}, "method": {"name": "r²SCAN on a slab", "program": "our DFT code", "known_error": "In our r²SCAN tests, work functions were 0.2 eV too low on average and up to 0.7 (37 faces of 16 crystals), and five elements' mean surface energies within 21% of measurement; compounds' are untested."}, "notes": ["The slab has no spin, so any moment that Co would take up at the face is left out.", "The surface stress is rough: in our test on one face of a metal, it went from 0.8 to 1.9 N/m with the mesh and the thickness.", "The cut breaks 21.3 Ga–Ga (2.55 to 2.95 Å), 18.2 Er–Ga (2.94 to 2.95 Å) and 6.1 Co–Ga (2.44 Å) bonds per nm², for the two new faces together.", "The slab's two sides differ, so its energy and stress are their means, and any pair of numbers is in the order of the terminations.", "The slab is bare and stoichiometric. A learned potential (PET-OMat) chose its cut and starting positions, from which r²SCAN relaxed it, with its middle held. A reconstruction may have been missed, and no other thickness was tried.", "The remaining notes are on the crystal's structure and ground state.", "Er is calculated as trivalent, with its 4f electrons held in the core, so their moment and levels are left out. Its PAW file is pslibrary's, regenerated with an added f projector that was set by agreement with VASP."], "structure": {"cell": {"a": 4.164, "c": 6.718}, "sites": [["Er", "1a", 0, 0, 0], ["Co", "1b", 0, 0, 0.5], ["Ga", "1c", 0.5, 0.5, 0], ["Ga", "4i", 0, 0.5, 0.3104]], "relaxed_in": "r²SCAN", "starting_structure": "a calculated one from the Materials Project", "slab": {"atoms": 28, "thickness_A": 14.2, "surface_cell": {"a": 4.16, "b": 7.9, "gamma": 90.0}}}, "values": {"mean_surface_energy_J_per_m2": 1.4, "work_function_eV": [3.0, 4.55], "mean_tensile_surface_stress_averaged_over_directions_N_per_m": 1.9, "outer_atoms_move_out_from_slab_middle_A": [{"Er": -0.12}, {"Ga": -0.01}]}, "ground_state": {"method": "r²SCAN", "program": "our DFT code", "energy_above_hull_meV_per_atom": 0, "magnetic_order_without_4f_moments": "none"}, "notes_on_the_results": {"notes": ["Another cut of this face gives 1.4 J/m²."]}, "run_times": {"this_property": ["The learned potential PET-OMat, first guess at the structure, which DFT may not use (7 atoms): 11 s on 4 vCPUs (AMD EPYC).", "The learned potential PET-OMat, screening and relaxations of candidate slabs, 4 runs (at most 112 atoms): from 33 s (1 face) to 2.6 min (13 faces) on 16 vCPUs (Intel Xeon), summing to 4.4 min.", "Our DFT code, r²SCAN relaxation in a fixed cell, 5 runs (cell with vacuum): from 13 s (14 atoms, 81 k-points, 4 steps) to 1.7 min (56 atoms, 27 k-points, 6 steps) on 16 vCPUs (AMD EPYC), summing to 4.8 min.", "Our DFT code, r²SCAN single point, 4 runs: from 26 s (7 atoms, 1,690 k-points) to 48 s (7 atoms, 1,729 k-points) on 4 vCPUs (AMD EPYC), summing to 2.6 min.", "Our DFT code, r²SCAN single point, 6 runs: from 21 s (14 atoms, 1,040 k-points) to 2.0 min (56 atoms, 52 k-points, cell with vacuum) on 16 vCPUs (AMD EPYC), summing to 5.6 min.", "Together these used 4.1 vCPU-hours.", "These runs were for 5 cuts of its faces together."]}}